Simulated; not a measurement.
{"formula": "SrSO4", "space_group": "Pnma", "property": "lattice thermal conductivity", "of": {"temperature_K": 300}, "method": {"name": "the phonons' Boltzmann equation by relaxation times, with three-phonon and isotope scattering, and wave-like tunnelling between branches, on forces from r²SCAN", "program": "The DFT code and phono3py 4.13, with our own scripts for the force constants", "known_error": "In our tests near 300 K, some in PBEsol, crystals that were too anharmonic for this method or had imaginary modes came out at 0.3 to 4 times the measured value."}, "notes": ["An element's sites are numbered in the order in which the structure lists them.", "Wavevectors q are in the reciprocal axes of the conventional cell.", "The remaining notes are on the crystal's structure and ground state.", "The gap in r²SCAN is typically 20 to 30% too narrow, by our tests."], "caution": "Some of these results are doubtful; see the notes after them.", "structure": {"cell": {"a": 8.361, "b": 5.353, "c": 6.883}, "sites": [["Sr", "4c", 0.1838, 0.25, 0.1572], ["S", "4c", 0.0629, 0.25, 0.6842], ["O", "4c", 0.1952, 0.25, 0.542], ["O", "4c", 0.4057, 0.25, 0.9095], ["O", "8d", 0.0781, 0.0249, 0.8104]], "relaxed_in": "r²SCAN", "starting_structure": "a measured one from the Crystallography Open Database"}, "values": {"conductivity_W_per_m_K": null}, "ground_state": {"method": "r²SCAN", "program": "dft", "energy_above_hull_meV_per_atom": 0, "magnetic_order": "none"}, "notes_on_the_results": {"notes": ["The conductivity isn't settled, since the fitted force constants give imaginary phonons, among them one of 9i cm⁻¹ at q = (0, 0, 1/7) (in the Brillouin zone of Pnma), moving the atoms mostly along b, with 65% of its kinetic energy on Sr and 31% on O (15% on O3 and 12% on O2), which may be the fit's error or a real instability.", "With the imaginary modes simply left out, phono3py gives 0.94 W/(m K) at 300 K, as a mean over directions, with principal values from 0.92 to 0.98. That is by relaxation times and tunnelling, and without four-phonon scattering. It may be far off, and counts as no value. In our test in DFT, five real crystals with modes of up to 110i cm⁻¹ came out at 0.3 to 1.9 times their measured conductivities.", "Its harmonic spectrum, by frozen waves, leaves it unsettled whether any mode is imaginary. The lowest came out at 13i cm⁻¹ at q = (0, 0, 1/8)."]}, "run_times": {"this_property": ["Drawing of randomly displaced supercells: 2 s on 4 vCPUs (Intel Xeon).", "r²SCAN single point, 62 runs: from 7 s (72 atoms, 4 k-points) to 31 s (120 atoms, 2×2×2 k-mesh) on 16 vCPUs (AMD EPYC), summing to 14 min.", "r²SCAN DFPT permittivity and Born charges with their ground state (24 atoms, 36 k-points, further k-points of its own for the field's response): 15 s on 16 vCPUs (AMD EPYC).", "phono3py, harmonic phonons, after a fit of force constants to given forces (24 atoms, 245 q-points): 95 s on 16 vCPUs (AMD EPYC).", "phono3py, phonon Boltzmann transport by relaxation times with three-phonon scattering, after a fit of force constants to given forces (24 atoms, 245 q-points): 3.0 min on 16 vCPUs (AMD EPYC).", "Together these used 4.9 vCPU-hours."]}}